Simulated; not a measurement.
{"formula": "Sc12CuIn3", "space_group": "P4/mmm", "property": "orbital make-up of the electronic states", "method": {"name": "r²SCAN, with Löwdin's projections of the states", "program": "our DFT code", "known_error": "In our tests on 61 crystals, our DFT code and VASP agreed within 0.05 eV on a centre and 1 point on a share nine times in ten, but another choice of orbitals often changes a share by 10 to 60% of itself, and typically moves a centre by 0.1 eV, or by 0.3 for an early metal's d and 0.7 for a metal's p."}, "notes": ["Our DFT code projects the states on free atoms' orbitals, made orthogonal by Löwdin's method, and our own script averages over energy, so counts and shares are approximate.", "A shell's centre is the mean energy of the middle 80% of its filled states, over all its element's atoms, and its marks are the means around their 10% and 90% points. Its count includes its share of the bonds, so a formally empty shell has one too.", "Energies are from the Fermi level, and states are counted down to −12 eV, or −17 for Sc 3d, In 5s and In 5p. A shell may have gaps between its marks, so its centre is a mean and needn't be a level. Weight in a distant band can pull a mark far out, and the centre too.", "Densities of states are of both spins, and are converged to about 5%, except beside narrow peaks and in dips. Those at the Fermi level are averaged over about 0.1 eV, so beside a steep edge they take in its tail.", "The rest of the states lies in shells that aren't named, such as most elements' outer s, or in no orbital, as between the atoms. Most metals' empty p shells aren't projected on, so their neighbours' counts and shares take in part of that weight.", "The d shell of Sc is wide enough to take in part of the neighbours' states, so its weight in the filled states and at the Fermi level can be too high.", "These states are calculated without spin–orbit coupling, which would split In 5p.", "The remaining notes are on the crystal's structure and ground state.", "r²SCAN can give a metal moments that are too large, or that the real one lacks, and can choose the wrong order."], "caution": "The crystal's structure or ground state is in some doubt; see the notes after the results.", "structure": {"cell": {"a": 4.506, "c": 17.692}, "sites": [["Sc", "1a", 0, 0, 0], ["Sc", "1b", 0, 0, 0.5], ["Sc", "2g", 0, 0, 0.2427], ["Sc", "4i", 0, 0.5, 0.1143], ["Sc", "4i", 0, 0.5, 0.3718], ["Cu", "1c", 0.5, 0.5, 0], ["In", "1d", 0.5, 0.5, 0.5], ["In", "2h", 0.5, 0.5, 0.2431]], "relaxed_in": "r²SCAN", "starting_structure": "a calculated one from the Alexandria database"}, "values": {"filled_shells": {"Sc 3d": {"electrons_per_atom": 1.9, "centre_eV": -1.05, "lower_mark_eV": -3.1, "upper_mark_eV": -0.2}, "Cu 3d": {"electrons_per_atom": 9.7, "centre_eV": -2.87, "lower_mark_eV": -3.1, "upper_mark_eV": -2.5}, "In 5s": {"electrons_per_atom": 1.3, "centre_eV": -5.85, "lower_mark_eV": -6.8, "upper_mark_eV": -3.5}, "In 5p": {"electrons_per_atom": 2.9, "centre_eV": -1.88, "lower_mark_eV": -3.6, "upper_mark_eV": -0.7}}, "states_at_the_fermi_level_per_eV_per_atom": 0.74, "mean_states_per_eV_per_atom_in_ranges_from_the_fermi_level": {"−1.5 to 0 eV": 0.99, "−0.3 to 0 eV": 1.12, "0 to 0.3 eV": 0.76, "0 to 1.5 eV": 1.19}, "shares_at_the_fermi_level_percent": {"Sc 3d": 84, "In 5p": 5, "Cu 3d": 1, "the rest": 11}, "states_at_the_fermi_level_per_eV_per_atom_of_its_element": {"Sc 3d": 0.83, "Cu 3d": 0.13, "In 5s": 0.005, "In 5p": 0.18}}, "ground_state": {"method": "r²SCAN", "program": "our DFT code", "energy_above_hull_meV_per_atom": 71, "magnetic_order": "ferromagnetic", "kind_of_order_is_decided_in_this_method": false}, "notes_on_the_results": {"notes": ["Within 1.5 eV of the Fermi level the density of states, per eV and atom and averaged over about 0.1 eV, is highest (1.73) at +0.85 eV. Within 1.5 eV of the Fermi level it is lowest (0.55) at the lower end of that range.", "The remaining notes are on the crystal's structure and ground state.", "The magnetic order is undecided, since the lowest states are too close to rank with confidence."]}, "run_times": {"this_property": ["Our DFT code, r²SCAN single point with density of states (16 atoms, 192 k-points, 900-point k-mesh for the density of states, spin-polarised): 76 s on 16 vCPUs (AMD EPYC)."]}}